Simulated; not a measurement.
{"formula": "Ba2LaAg6", "space_group": "P6/mmm", "property": "optical response and colour of a metal", "method": {"name": "r²SCAN", "program": "dft", "known_error": "In our tests on 21 metals, its reflectance near 633 nm missed the measured one by 4 percentage points in the median, but by 19 to 28 in copper, TiN and AuAl₂, and in an earlier test by 38 in VN."}, "notes": ["The spectrum is that of independent particles, without local fields or spin–orbit coupling. The free electrons' damping isn't calculated, but taken as 0.1 eV. The transitions between bands are smeared by 0.1 eV, and their lifetimes, which would smooth peaks and dips, are left out.", "A reflectance is a flat surface's at normal incidence, and the colour is that of its mirror reflection in daylight. They and ε are means over polarisations. The film is free-standing and has that mean ε, and the sunlight is AM1.5G. The sphere is far smaller than the wavelength, and a value for a range is a mean over photon energy.", "r²SCAN puts the filled d bands of Ag too high, so any transitions from them begin too low, in a true metal by some tenths of an eV. r²SCAN misplaces the f levels of La, so the transitions from or to them are unreliable.", "The lowest plasmon is taken as the first energy at which ε₁ rises through zero with an ε₂ under 2, or under 5 if that zero is sharp. The strongest peak of energy loss can lie far higher. Over 8 eV ε₁ often grazes zero, so the plasmon can be many eV wide, and another zero could have counted. Its energy hasn't been tested against measurement."], "values": {"unscreened_plasma_energy_of_free_electrons_eV": 3.79, "least_unscreened_plasma_energy_over_polarisations_eV": 2.77, "polarisation_of_plasmon_and_onset": "across c", "lowest_plasmon_eV": 8.19, "interband_onset_eV": null, "reflectance_percent": {"450 nm": 48, "550 nm": 57, "633 nm": 57, "650 nm": 57}, "permittivity_at_633_nm": {"ε1": -5.9, "ε2": 12}, "interband_ε2": {"0.5 eV": 32, "0.75 eV": 32, "1 eV": 28, "1.25 eV": 22, "1.5 eV": 16, "2 eV": 12, "3 eV": 5.4, "5 eV": 4.2}, "plasmonic_quality_−ε1/ε2_at_633_nm": 0.48, "colour_CIELAB": {"L*": 80, "a*": -3, "b*": 7, "C*": 8}, "sunlight_absorbed_by_an_opaque_piece_percent": 40, "daylight_through_a_10_nm_film_percent": 40, "width_of_hyperbolic_range_eV": 0.0, "absorption_of_a_small_sphere_in_water_um2_per_um3": {"400 to 700 nm": 35, "700 to 1350 nm": 7.1}, "mean_interband_ε2_from_800_to_2500_nm": 26}, "structure": {"cell": {"a": 8.395, "c": 4.099}, "sites": [["Ba", "2c", "1/3", "2/3", 0], ["La", "1a", 0, 0, 0], ["Ag", "6k", 0.3287, 0, 0.5]], "relaxed_in": "r²SCAN", "starting_structure": "a calculated one from the Alexandria database"}, "ground_state": {"method": "r²SCAN", "program": "dft", "energy_above_hull_meV_per_atom": 35, "magnetic_order": "none"}, "notes_on_the_results": {"notes": ["The free electrons' plasma energy is 3.79 eV (4.2 across c and 2.8 along c). The plasmon is given for light polarised across c, where the crystal conducts best. That polarisation's ε₁ first rises through zero at 3.94 eV, but with an ε₂ of 3.5 that is too damped to count as a plasmon. With such a loss a zero counts only if its width is under a fifth of its energy, and this one's width is 3.84 eV. The lowest zero that is sharp, or has little loss, is the plasmon at 8.19 eV. By axis, the lowest plasmons are: none under 8 eV (a zero at 3.94 eV is too damped) across c and 4.06 eV (a zero at 2.74 eV is too damped) along c.", "Up to 8 eV, the mean ε₂ of the transitions between bands has a local peak of 5.0 at 5.4 eV. For light polarised across c, the ε₂ of the transitions between bands is already over 1 at 0.3 eV, the lowest energy that is looked at, so no onset is given. A clear window, in which it stays under 1 just above the plasmon, is looked for only where the plasmon lies under 5 eV.", "At 633 nm, depending on the polarisation, it reflects 60% across c and 50% along c, a contrast of 10 points.", "Between 0.5 and 5 eV, a small sphere of it in water absorbs with its most prominent peak at 3.26 eV, where its cross-section for each volume is 69 μm² per μm³ and ε is −2.1 + 3.8i for the polarisation that absorbs most. The sphere's plasmon needs ε₁ near −3.5 and a small ε₂.", "From 3.31 eV to 3.68 eV, ε₁ is negative for one polarisation and positive for another, and that is the widest of several such stretches. But to count as hyperbolic it has to be larger in size than ε₂ in both, and no such range is 0.05 eV wide. Within that stretch it comes nearest at 3.52 eV, where ε is −0.99 + 3.7i across c and 1.1 + 5.9i along c."]}, "run_times": {"this_property": ["r²SCAN single point with independent-particle optics (9 atoms, 297 k-points, 166 bands, k·p interpolation between the k-points): 1.9 min on 4 vCPUs (AMD EPYC)."]}}